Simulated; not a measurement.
{"formula": "BaWN3", "space_group": "P1", "property": "band gap", "method": {"name": "HSE06, without phonons or spin–orbit coupling, but for the values that name the coupling", "program": "dft", "known_error": "In our tests on 150 semiconductors to which it gave 1 to 4 eV, HSE06 missed the measured gap by 0.3 eV on average, and was up to about 1 eV too narrow in ionic ones."}, "notes": ["HSE06's band edges were sought on its k-mesh, at points where the ground state's bands lie at or near their edges, and where its own levels pointed to a narrower gap. So a place that symmetry doesn't fix is usually taken from those bands, and is only rough.", "The change that spin–orbit coupling makes to the gap is from HSE06 made self-consistent with it.", "In our tests on 16 gaps under 4 eV, HSE06 with the coupling was 0.2 eV narrower than measured on average, and it can be 1 eV narrower in an ionic crystal.", "Coordinates of k are in the reciprocal axes of the conventional cell."], "caution": "The crystal's structure or ground state is in some doubt; see the notes after the results.", "structure": {"cell": {"a": 4.296, "b": 6.08, "c": 6.495, "alpha": 88.33, "beta": 89.79, "gamma": 88.25}, "sites": [["Ba", "1a", 0, 0, 0], ["Ba", "1a", 0.0199, 0.418, 0.3983], ["W", "1a", 0.5097, 0.4783, 0.8253], ["W", "1a", 0.5516, 0.966, 0.525], ["N", "1a", 0.1718, 0.5492, 0.0148], ["N", "1a", 0.4641, 0.1947, 0.7325], ["N", "1a", 0.481, 0.6447, 0.5843], ["N", "1a", 0.4951, 0.0842, 0.2688], ["N", "1a", 0.8737, 0.5252, 0.9599], ["N", "1a", 0.969, 0.9548, 0.5532]], "relaxed_in": "r²SCAN", "starting_structure": "a calculated one from the Alexandria database"}, "values": {"band_gap_eV": 2.13, "gap_type": "indirect", "valence_top_at": "zone-boundary point k = (0.5, 0, 0.5)", "conduction_bottom_at": "near k = (0.2, 0.15, −0.39)", "least_direct_gap_eV": 2.55, "least_direct_gap_at": "near k = (0.38, 0.15, −0.48)", "band_gap_with_spin_orbit_eV": 2.02, "least_direct_gap_with_spin_orbit_eV": 2.45}, "ground_state": {"method": "r²SCAN", "program": "dft", "energy_above_hull_meV_per_atom": 79, "band_gap_eV": 1.49, "band_gap_with_spin_orbit_eV": 1.37, "magnetic_order": "none"}, "notes_on_the_results": {"notes": ["The remaining notes are on the crystal's structure and ground state.", "Another structure of this formula, one from the Materials Project in space group P2_1/c, lies 42 meV per atom below the crystal."]}, "run_times": {"this_property": ["HSE06 single point with band energies, 2 runs (10 atoms): 17 s (24 k-points, bands at 2 k-points) and 42 s (96 k-points, bands at 8 k-points) on 16 vCPUs (Intel Xeon).", "HSE06+SOC single point with band energies (10 atoms, 24 k-points, bands at 2 k-points): 1.8 min on 16 vCPUs (Intel Xeon).", "Together these used 45 vCPU-minutes."]}}